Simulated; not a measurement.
{"formula": "GeSiS3", "space_group": "P2_1/c", "property": "Raman spectrum", "method": {"name": "harmonic modes at Γ, from force constants by displacements in r²SCAN+rVV10, and Born charges and Raman tensors by perturbation theory in r²SCAN, with Placzek's formula for a powder's areas at 532 nm and 300 K, off resonance", "program": "The DFT code, with our own scripts for the modes, their symmetries and their areas", "known_error": "In our tests on 40 insulators, half of 110 measured Raman lines were met within 1.4%, and nine in ten within 7%; the line of largest area was the one that is measured strongest in 8 of 10 crystals (whose spectra we took from memory), and no efficiency was set against a measured one."}, "notes": ["Strongest means of largest area. Widths aren't calculated, and a narrow line may stand taller.", "Only a few kinds of bond are examined in naming a mode's motion, so it may also stretch others.", "The remaining notes are on the crystal's structure and ground state.", "The gap in r²SCAN+rVV10 is typically 20 to 30% too narrow, by our tests."], "caution": "Some of these results are doubtful; see the notes after them.", "structure": {"cell": {"a": 7.05, "b": 10.491, "c": 6.562, "beta": 107.14}, "sites": [["Ge", "4e", 0.1244, 0.0429, 0.2774], ["Si", "4e", 0.3083, 0.7245, 0.4861], ["S", "4e", 0.0492, 0.664, 0.9], ["S", "4e", 0.2169, 0.5296, 0.4398], ["S", "4e", 0.5084, 0.7355, 0.8039]], "relaxed_in": "r²SCAN+rVV10", "starting_structure": "a calculated one from the Alexandria database"}, "values": {"lines_allowed_by_symmetry": 30, "strongest_line_cm-1": 65, "strongest_line_percent_of_area": 16, "strongest_line_efficiency_1e-9_per_cm_per_sr": 1600, "total_efficiency_1e-9_per_cm_per_sr": 9600, "lines": [{"frequency_cm-1": 58, "symmetry": "Bg", "area_percent_of_strongest": 76, "kinetic_energy_and_motion": "Ge 85%"}, {"frequency_cm-1": 65, "symmetry": "Ag", "area_percent_of_strongest": 100, "kinetic_energy_and_motion": "Ge 52%, S 36%"}, {"frequency_cm-1": 75, "symmetry": "Ag", "area_percent_of_strongest": 44, "kinetic_energy_and_motion": "S 55%, Ge 32%"}, {"frequency_cm-1": 82, "symmetry": "Ag", "area_percent_of_strongest": 45, "kinetic_energy_and_motion": "Ge 63%, S 32%"}, {"frequency_cm-1": 92, "symmetry": "Bg", "area_percent_of_strongest": 12, "kinetic_energy_and_motion": "Ge 66%, S 34%"}, {"frequency_cm-1": 102, "symmetry": "Bg", "area_percent_of_strongest": 25, "kinetic_energy_and_motion": "S 64%, Ge 24%"}, {"frequency_cm-1": 109, "symmetry": "Ag", "area_percent_of_strongest": 14, "kinetic_energy_and_motion": "S 68%, Ge 19%"}, {"frequency_cm-1": 122, "symmetry": "Bg", "area_percent_of_strongest": 19, "kinetic_energy_and_motion": "S 49%, Ge 45%"}, {"frequency_cm-1": 126, "symmetry": "Ag", "area_percent_of_strongest": 31, "kinetic_energy_and_motion": "Ge 53%, S 33%"}, {"frequency_cm-1": 131, "symmetry": "Ag", "area_percent_of_strongest": 14, "kinetic_energy_and_motion": "S 66%, Ge 21%"}, {"frequency_cm-1": 151, "symmetry": "Bg", "area_percent_of_strongest": 3, "kinetic_energy_and_motion": "S 79%, Ge 16%"}, {"frequency_cm-1": 158, "symmetry": "Ag", "area_percent_of_strongest": 32, "kinetic_energy_and_motion": "S 76%"}, {"frequency_cm-1": 172, "symmetry": "Bg", "area_percent_of_strongest": 1, "kinetic_energy_and_motion": "S 59%, Si 32%"}, {"frequency_cm-1": 176, "symmetry": "Ag", "area_percent_of_strongest": 24, "kinetic_energy_and_motion": "S 68%, Si 22%"}, {"frequency_cm-1": 186, "symmetry": "Bg", "area_percent_of_strongest": 1, "kinetic_energy_and_motion": "S 88%"}, {"frequency_cm-1": 214, "symmetry": "Bg", "area_percent_of_strongest": "<1", "kinetic_energy_and_motion": "S 65%, Si 18%, Ge 17%"}, {"frequency_cm-1": 224, "symmetry": "Ag", "area_percent_of_strongest": 15, "kinetic_energy_and_motion": "S 91%"}, {"frequency_cm-1": 273, "symmetry": "Ag", "area_percent_of_strongest": 59, "kinetic_energy_and_motion": "S 84%"}, {"frequency_cm-1": 276, "symmetry": "Bg", "area_percent_of_strongest": 2, "kinetic_energy_and_motion": "S 78%"}, {"frequency_cm-1": 285, "symmetry": "Bg", "area_percent_of_strongest": 2, "kinetic_energy_and_motion": "S 86%"}, {"frequency_cm-1": 306, "symmetry": "Ag", "area_percent_of_strongest": 36, "kinetic_energy_and_motion": "S 77%, Ge 20%"}, {"frequency_cm-1": 320, "symmetry": "Bg", "area_percent_of_strongest": 5, "kinetic_energy_and_motion": "S 79%, Ge 18%"}, {"frequency_cm-1": 403, "symmetry": "Bg", "area_percent_of_strongest": 1, "kinetic_energy_and_motion": "S 98%; stretches Si–S"}, {"frequency_cm-1": 404, "symmetry": "Ag", "area_percent_of_strongest": 35, "kinetic_energy_and_motion": "S 99%"}, {"frequency_cm-1": 456, "symmetry": "Ag", "area_percent_of_strongest": "<1", "kinetic_energy_and_motion": "Si 52%, S 48%; stretches Si–S"}, {"frequency_cm-1": 503, "symmetry": "Bg", "area_percent_of_strongest": "<1", "kinetic_energy_and_motion": "Si 63%, S 37%; stretches Si–S"}, {"frequency_cm-1": 505, "symmetry": "Ag", "area_percent_of_strongest": 5, "kinetic_energy_and_motion": "Si 63%, S 36%; stretches Si–S"}, {"frequency_cm-1": 512, "symmetry": "Bg", "area_percent_of_strongest": "<1", "kinetic_energy_and_motion": "Si 66%, S 34%; stretches Si–S"}, {"frequency_cm-1": 559, "symmetry": "Bg", "area_percent_of_strongest": "<1", "kinetic_energy_and_motion": "Si 60%, S 40%; stretches Si–S"}, {"frequency_cm-1": 604, "symmetry": "Ag", "area_percent_of_strongest": 2, "kinetic_energy_and_motion": "Si 68%, S 31%; stretches Si–S"}], "optical_modes_by_where_symmetry_allows_them": {"Raman": "15Ag + 15Bg", "infrared": "14Au + 13Bu"}, "mean_electronic_permittivity": 5.85}, "ground_state": {"method": "r²SCAN+rVV10", "program": "dft", "energy_above_hull_meV_per_atom": 26, "magnetic_order": "none"}, "notes_on_the_results": {"notes": ["The line at 58 cm⁻¹ is 76% as strong as the strongest, so the calculation's error could make them change places.", "In the vibration at 65 cm⁻¹, with the largest move of an atom taken as 0.1 Å, the first-order changes of length include −0.01 to +0.03 Å for Ge–S (2.41 to 2.60 Å long, and changing most at 2.60).", "For the three strongest lines, the sites with at least 15% of the kinetic energy are: Ge (52%) and S1 (17%) in the Ag line at 65 cm⁻¹; Ge (85%) in the Bg line at 58 cm⁻¹; S1 (67%) in the Ag line at 273 cm⁻¹. An element's sites are numbered in the structure's order.", "With a least direct gap of only 2.34 eV in r²SCAN+rVV10, the Raman strengths are rough, and in our test a gap of 1.2 eV gave ZnO the wrong strongest line. They grow fast as a gap narrows, so any error in the gap shows in them, and a laser of 2.33 eV that is near the real gap, or above it, gives other strengths, by resonance.", "A separate calculation of its harmonic spectrum, by frozen waves, found no imaginary mode at its own wavevectors."]}, "run_times": {"this_property": ["r²SCAN+rVV10 finite-difference Γ-point phonons with their ground state (20 atoms, 32 k-points): 2.1 min on 16 vCPUs (AMD EPYC).", "r²SCAN DFPT permittivity and Born charges with their ground state (20 atoms, 32 k-points, further k-points of its own for the field's response): 4 s on one H100 GPU.", "r²SCAN DFPT Raman tensors and χ⁽²⁾ with their ground state (20 atoms, 48 k-points, further k-points of its own for the field's response): 3.6 min on 16 vCPUs (AMD EPYC).", "Together these used 91 vCPU-minutes and 4 s of an H100."]}}